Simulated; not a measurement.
{"formula": "Cu2CdGeTe3S", "space_group": "Cm", "property": "point defect", "of": {"defect": "Co on Cu's site"}, "method": {"name": "HSE06 supercell at one k-point, with the atoms held where r²SCAN+rVV10 left them after a search in PBEsol, and corrected for its size", "program": "VASP 6.6.1, with our DFT code for the band gap and the permittivities, and pydefect 0.10.1 for the correction", "known_error": "Twelve levels of V to Ni in five semiconductors, none an oxide or halide, lay 0.2 eV too near the valence band on average and up to 0.75."}, "notes": ["Only the nearest neighbours are listed, so longer bonds may be left out.", "The remaining notes are on the crystal's structure and ground state.", "The ground state's two gaps alone don't show whether spin–orbit coupling has inverted the bands.", "r²SCAN+rVV10 puts Cu's and Ag's filled d levels too high, so such a compound's gap is typically 0.6 to 1.1 eV too narrow, and can close."], "caution": "Some of these results are doubtful; see the notes after them.", "values": {"host_band_gap_eV": 0.76, "stable_charges": [1, 0], "transition_levels": [{"charges": "+1/0", "above_valence_band_eV": 0.45, "below_conduction_band_eV": 0.31}]}, "structure": {"cell": {"a": 8.445, "b": 8.477, "c": 7.086, "beta": 125.56}, "sites": [["Cu", "4b", 0, 0.2242, 0], ["Cd", "2a", 0.4713, 0, 0.4572], ["Ge", "2a", 0.0076, 0, 0.4664], ["Te", "2a", 0.6253, 0, 0.1921], ["Te", "4b", 0.1309, 0.2377, 0.7524], ["S", "2a", 0.0962, 0, 0.2144]], "relaxed_in": "r²SCAN+rVV10", "starting_structure": "a calculated one from the Open Quantum Materials Database"}, "ground_state": {"method": "r²SCAN+rVV10", "program": "our DFT code", "energy_above_hull_meV_per_atom": 34, "magnetic_order": "none"}, "notes_on_the_results": {"notes": ["Charges from +4 to −2 were calculated, in a supercell of 48 atoms whose images lie 11.0 Å apart. There, at one mean-value k-point, away from Γ, VASP relaxed 37 defect structures with PBEsol, and then, with r²SCAN+rVV10, the best at each charge that the defect held. A relaxation stops, often at its first step in the second functional, once it is predicted to gain under 4 meV more in the first or 8 meV in the second, and that gain is counted. One that runs out of steps may have up to 50 meV left. The size correction (after Kumagai and Oba) uses a static permittivity of 12.4 to 13.9 by axis, from our DFT code's perturbation theory with r²SCAN. That functional gives this crystal a direct gap of only 0.28 eV, so the permittivity is a rough one, from a coarse k-mesh that avoids the points of high symmetry.", "VASP then ran HSE06 on three of the defect's structures and on the perfect cell, with the atoms held. Those are the states that were stable in r²SCAN or might become so, with any other spin that lay lowest in PBEsol but that neither of the two could hold, and the hybrid hasn't tested any other charge. The valence-band top is the perfect cell's highest level, moved by r²SCAN's step from its k-point to the true top, and the gap of 0.8 eV is HSE06's by our DFT code. These values leave out spin–orbit coupling, which narrows the ground state's gap by 0.08 eV.", "As the Fermi level rises through the gap, the defect's charge goes from +1 to 0. (+1/0) lies 0.45 eV above the valence-band top and 0.31 eV below the conduction-band bottom. No negative state was found to be stable in the gap.", "Counting from the valence-band top, the study from r²SCAN+rVV10's energies, in the same gap, has (+1/0) at 0.38 eV.", "At a charge of +1, with three unpaired electrons and 90% of the atoms' spin on one Co, it has 1 S at 2.25 Å and 3 Te at 2.57 to 2.61 Å, where Cu had 1 S at 2.27 Å and 3 Te at 2.56 to 2.60 Å. At a charge of 0, with two unpaired electrons and 96% of the atoms' spin on one Co, it has 1 S at 2.22 Å and 3 Te at 2.56 to 2.59 Å, where Cu had 1 S at 2.27 Å and 3 Te at 2.56 to 2.60 Å.", "In HSE06 some of the charge is in a band at a charge of +2, so that state is left out.", "At a charge of +4 at least one starting structure didn't settle, or rearranged the whole cell, and is left out. Where Co has a partly filled d or f shell, its levels are less sure, since its structures and spins come from semilocal functionals, and a hybrid too can misplace such a shell."]}, "run_times": {"this_property": ["Our DFT code, r²SCAN single point, 2 runs (8 atoms): 8 s (48 k-points) and 20 s (200 k-points) on 4 vCPUs (AMD EPYC).", "Our DFT code, r²SCAN single point with band energies (8 atoms, 120 k-points, bands at 172 k-points): 15 s on 16 vCPUs (AMD EPYC).", "Our DFT code, r²SCAN single point with band energies, 2 runs (8 atoms): 13 s (120 k-points, bands at 10 k-points) and 16 s (100 k-points, bands at 4 k-points) on 4 vCPUs.", "Our DFT code, HSE06 single point with band energies, 2 runs (8 atoms, 75 k-points): 62 s (bands at 3 k-points) and 2.4 min (bands at 5 k-points) on 16 vCPUs.", "Our DFT code, HSE06 single point (8 atoms, 75 k-points): 70 s on 16 vCPUs (AMD EPYC).", "Our DFT code, r²SCAN DFPT permittivity and Born charges with their ground state (8 atoms, 45 k-points): 10 min on 4 vCPUs (Intel Xeon 6975P-C).", "Our DFT code, r²SCAN DFPT Γ-point phonons with their ground state (8 atoms, 45 k-points): 47 min on 4 vCPUs (Intel Xeon 6975P-C).", "pydefect, finite-size charge corrections, 39 runs: 2 to 3 s each on 4 vCPUs, summing to 1.7 min.", "Its runs, timed or not, include those on the perfect crystal, and the semilocal search for the defect's structures."]}}